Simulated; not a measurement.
{"formula": "PtSnSe4", "space_group": "C2/m", "property": "refractive index and optical absorption", "method": {"name": "r²SCAN+rVV10 by independent particles, moved to HSE06's gap, without excitons, local fields, phonons or spin–orbit coupling", "program": "dft", "known_error": "In our tests on 54 crystals with direct gaps over 1.2 eV, it missed the refractive index measured below the gap by 3% on average, while Abbe numbers were about a quarter too high, and absorption near the edge was often only half the measured."}, "notes": ["Local fields would lower the index and the absorption most for light polarised perpendicular to its layers. In our tests on four layered semiconductors, that index less the one within the layers was 0.2 to 0.6 too high, so a large birefringence may be half the real one, and a small one many times too small or of the wrong sign. If p, d or f levels of Pt form a band edge, spin–orbit coupling mixes them, which can brighten a weak or forbidden transition, though not one that parity forbids, and can shrink the spread between polarisations.", "The onsets share the error of HSE06's gap. In our tests on nine compounds of Pd, Pt or Ir without moments, none an oxide, fluoride or chloride, HSE06 missed the measured gap by 0.3 eV on average, either way.", "Coordinates of k are in the reciprocal axes of the conventional cell."], "caution": "The crystal's structure or ground state is in some doubt; see the notes after the results.", "structure": {"cell": {"a": 11.817, "b": 3.775, "c": 6.51, "beta": 100.85}, "sites": [["Pt", "2a", 0, 0, 0], ["Sn", "2d", 0, 0.5, 0.5], ["Se", "4i", 0.129, 0, 0.3553], ["Se", "4i", 0.3808, 0, 0.1054]], "relaxed_in": "r²SCAN+rVV10", "starting_structure": "a calculated one from the Open Quantum Materials Database"}, "values": {"refractive_index_at_long_wavelengths": 3.58, "electronic_permittivity": 12.8, "refractive_index_at_589_nm": 4.75, "refractive_index_at_589_nm_by_polarisation": {"at 31° from c": 4.66, "along b": 4.67, "at 42° from a": 4.94}, "birefringence_at_long_wavelengths": 0.216, "birefringence_at_589_nm": 0.282, "abbe_number": null, "onset_of_direct_absorption_at_1_per_μm_eV": 1.66, "onset_above_band_gap_eV": 0.62, "onset_of_direct_absorption_at_10_per_μm_eV": 1.75, "direct_absorption_at_589_nm_per_μm": 32, "efficiency_of_an_ideal_solar_cell_0.5_μm_thick_by_direct_absorption_percent": 16.0}, "ground_state": {"method": "r²SCAN+rVV10", "program": "dft", "energy_above_hull_meV_per_atom": 7, "magnetic_order": "none"}, "notes_on_the_results": {"notes": ["Every transition is moved up by 0.33 eV, which makes the least direct gap 1.63 eV, as in HSE06. The band gap in HSE06 is 1.04 eV, and without phonons nothing is absorbed between the two.", "The transition across r²SCAN+rVV10's least direct gap, at the zone-boundary point k = (1, 0, 0), is forbidden or nearly so: its Kane energy 2|p|²/m is under 0.01 eV. The first transition at that point whose mean Kane energy is 1 eV or more lies 2.01 eV higher.", "Some polarisation reaches 1 per μm at 1.64 eV, and at 1.73 eV all of them do, a spread of 0.09 eV. The first polarisation lies at 22° from a and the last at 39° from c, 84° apart.", "Up to 9 eV, the mean ε₂, smoothed, has peaks of 15 at 2.2 eV, 14 at 3.0 eV, 12 at 4.0 eV and 9.2 at 6.2 eV.", "Light of 589 nm lies above the direct gap, so the index there is the real part of a complex one, which we haven't tested and which can change fast with the wavelength. The mean index doesn't rise from 656 nm to 486, where it is 4.65 and 3.72, so it has no Abbe number.", "Sunlight (AM1.5G) offers 46.2 mA/cm² above the band gap of 1.04 eV, of which a film 500 nm thick on a mirror, with no reflection at its front, absorbs 23.9 by direct transitions. With only the radiative loss of a perfect absorber with that gap, a film's efficiency would be 16.0%. With so indirect a gap a real film also absorbs with a phonon's help, as silicon does, and could be far more efficient.", "Spin–orbit coupling, which is left out, narrows the band gap by 0.05 eV, but hardly changes the least direct one.", "The remaining notes are on the crystal's structure and ground state.", "The crystal's relaxation began in space group P-1 with 6 atoms in the primitive cell, and ended within 0.03 Å of the higher symmetry of space group C2/m.", "The crystal lies 7 meV per atom above another structure of this formula, one from our own calculations in space group P-1.", "At its size, the gap in r²SCAN+rVV10 is typically 20 to 40% too narrow, by our tests, and can be under half the real one."]}, "run_times": {"this_property": ["HSE06 single point with band energies (6 atoms, 108 k-points, bands at 8 k-points): 17 s on 16 vCPUs (AMD EPYC).", "HSE06 single point (6 atoms, 108 k-points): 38 s on 16 vCPUs (AMD EPYC).", "r²SCAN+rVV10 single point with independent-particle optics, 2 runs (6 atoms, 240 k-points): 21 s (1 k-point for the optics, 15 empty bands) and 6.8 min (32 empty bands) on 4 vCPUs (AMD EPYC).", "Together these used 43 vCPU-minutes."]}}